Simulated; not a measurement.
{"formula": "Al2CO", "space_group": "Pna2_1", "property": "second-order optical susceptibility", "method": {"name": "r²SCAN perturbation theory to third order, for the electrons at low frequency with the ions held", "program": "The DFT code for the response for the crystal's structure, with our own scripts for the figures over directions", "known_error": "In our tests on 17 crystals with gaps over 1.5 eV in r²SCAN, a main entry was typically 15% from the one measured with infrared light and at worst 3 times it, in NaNO₂, and small entries were far rougher."}, "notes": ["The response has local fields but no excitons, and keeps r²SCAN's own gap, which is about 3.5 eV on its k-mesh, though a mesh can miss the band edges.", "d is half of χ⁽²⁾, in Voigt's notation with x, y and z along a, b and c. Symmetry, and Kleinman's at low frequency, gives the entries that aren't listed, and all change sign in the inverted crystal.", "A powder's d is Kurtz and Perry's root mean square over orientations, which ignores phase matching. The largest d is a size, without its sign.", "Miller's ratio is the powder's d over the cube of the mean linear susceptibility.", "The remaining notes are on the crystal's structure and ground state.", "The gap in r²SCAN is typically 20 to 30% too narrow, by our tests."], "structure": {"cell": {"a": 5.603, "b": 6.259, "c": 5.073}, "sites": [["Al", "4a", 0.0771, 0.1336, 0], ["Al", "4a", 0.0805, 0.618, 0.0049], ["C", "4a", 0.1015, 0.6236, 0.3842], ["O", "4a", 0.0795, 0.1239, 0.3819]], "relaxed_in": "r²SCAN", "starting_structure": "a calculated one from the Alexandria database"}, "values": {"powder_d_pm_per_V": 1.52, "largest_d_with_pump_and_harmonic_polarised_alike_pm_per_V": 2.85, "light_polarised_for_that_d": "along c", "d_pm_per_V": {"d33": -2.85, "d31": -1.09, "d32": 0.08}, "refractive_indices_for_light_polarised": {"along a": 2.211, "along b": 2.205, "along c": 2.26}, "miller_ratio_pm_per_V": 0.025}, "measured": ["Measured on Al2OC (hexagonal, P63mc): refractive index 2.11 (at 589 nm, in the basal plane).", "Measured on Al2OC (hexagonal, P63mc): refractive index 2.16 (at 589 nm, along c)."], "ground_state": {"method": "r²SCAN", "program": "dft", "energy_above_hull_meV_per_atom": 82, "magnetic_order": "none"}, "notes_on_the_results": {"notes": ["The structure was relaxed with older ones, and in this build has forces of up to 0.02 eV/Å."]}, "run_times": {"this_property": ["r²SCAN DFPT Raman tensors and χ⁽²⁾ with their ground state (16 atoms, 3×3×3 k-mesh, further k-points of its own for the field's response): 98 s on 16 vCPUs (Intel Xeon)."]}}